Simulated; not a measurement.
{"formula": "Li6MnS4", "space_group": "P4_2/nmc", "property": "magnetic ordering temperature, exchange couplings and magnons", "method": {"name": "r²SCAN fit to collinear orders' energies, with a classical Monte Carlo", "program": "The DFT code and UppASD 6.0.2", "known_error": "On insulators in our tests, it came within a quarter of the measured ordering temperature for 8 of 17, and was mostly too high."}, "notes": ["These values belong to the calculated collinear order, which may well not be the real one, and another order would have others.", "The couplings are from the energies of collinear orders, with the relaxed crystal held. 12 runs were made, in cells of up to 44 atoms. The k-meshes have 12 to 24 points.", "The model leaves out anisotropy, which can hold a collinear order against a small gain.", "The Curie–Weiss temperature is much rougher than an ordering temperature, and can have the wrong sign where couplings compete.", "A coupling's neighbours are the number of such pairs that an atom of its first site has, on average.", "With the same couplings, quantum spins S would have mean-field and Curie–Weiss temperatures (S + 1)/S times as large as these classical ones.", "For Cr, Mn, Fe and Ni, r²SCAN's couplings are about 1.2 to 2.2 times too strong (judging by Alaei et al., arXiv:2504.15764). Classical spins order too low, which partly hides that in the temperature.", "The remaining notes are on the crystal's structure and ground state.", "r²SCAN can choose the wrong magnetic order, or give one to a crystal that really has none."], "caution": "Some of these results are doubtful; see the notes after them.", "structure": {"origin_choice": 2, "cell": {"a": 8.023, "c": 5.772}, "sites": [["Li", "4d", 0.25, 0.25, 0.2143], ["Li", "8f", 0.5234, 0.4766, 0.25], ["Mn", "2a", 0.75, 0.25, 0.75], ["S", "8g", 0.25, 0.0074, 0.4679]], "relaxed_in": "r²SCAN", "starting_structure": "a calculated one from the Materials Project"}, "values": {"neel_temperature_K": null, "mean_field_temperature_K": null, "curie_weiss_temperature_K": -10, "model_keeps_the_order": false, "magnon_bandwidth_meV": null, "mean_spins_with_what_they_induce_μB": {"Mn": 5.0}, "chief_couplings": [{"pair": "Mn–Mn", "distance_Å": 5.77, "neighbours": 2, "spins": "parallel", "J_meV": -0.35}, {"pair": "Mn–Mn", "distance_Å": 8.02, "neighbours": 4, "spins": "opposed", "J_meV": -0.49}]}, "ground_state": {"method": "r²SCAN", "program": "dft", "energy_above_hull_meV_per_atom": 11, "magnetic_order": "antiferromagnetic"}, "notes_on_the_results": {"notes": ["They are fitted to E = −Σ J e·e over pairs of unit vectors, so a positive J favours parallel spins. There are 3 couplings, out to 8.0 Å, which take in those of longer bonds. Of the couplings, 1 is too small to tell from none, and taken as none. The fit misses the energies by 0.07 meV per spin, where those energies span 2.7 meV per spin. So large a misfit could hide weak couplings that matter, so the results are rough. One of the orders lies 0.64 meV per spin below the calculated order.", "All of one atom's couplings add up to: Mn +1.26 meV. In such a sum each counts as positive where it favours this order. In the model, parallel spins lie 2.0 meV per spin above this order, with the structure held.", "Cooled in UppASD, the model ends in a spiral or canted state, 0.70 meV per spin below this order. That gain is 52.6% of the cooled state's energy. In that state the Mn–Mn pairs at 5.77 Å that are parallel in this order have a mean cosine of −1.00.", "In a classical Monte Carlo (UppASD) the cooled state orders at 7.3 K, against 10 K in mean field. Since that state isn't the collinear order that was calculated, neither of its temperatures is given as a value.", "The remaining notes are on the crystal's structure and ground state.", "Learned potentials relaxed some other structures of this formula and put them higher, and DFT didn't calculate them, so one may still be lower.", "Without a U, the gap in r²SCAN of a compound with moments on an open d shell can be several times too narrow."]}, "run_times": {"this_property": ["r²SCAN single point, 9 runs (44 atoms, spin-polarised): from 6 s (18 k-points) to 23 s (12 k-points) on 16 vCPUs, summing to 2.0 min.", "r²SCAN single point, 3 runs (spin-polarised): from 16 s (22 atoms, 24 k-points) to 29 s (44 atoms, 12 k-points) on 4 vCPUs (Intel Xeon), summing to 66 s.", "UppASD, classical Heisenberg Monte Carlo temperature scan with the model's ground state (4 spins and 12 couplings per cell, supercells of some thousands of spins): 28 s on 16 vCPUs (AMD EPYC).", "Together these used 44 vCPU-minutes."]}}